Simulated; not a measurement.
{"formula": "NaPb2LaCl8", "space_group": "P2/m", "property": "spin–orbit splittings at the band edges", "method": {"name": "r²SCAN with spin–orbit coupling", "program": "dft", "known_error": "In our tests on 11 semiconductors with no atom heavier than tellurium, r²SCAN's split-off energies were typically 5% under the measured ones (in Carrier and Wei, arXiv:cond-mat/0403409), while its gaps are usually too narrow, and its spin splittings have had only one test against measurement (Sakano et al., arXiv:1205.3005)."}, "notes": ["The bands, and so the gap, were made self-consistent with spin–orbit coupling, with no atom moved.", "The crystal has an inversion, which with time reversal keeps every level twofold, so no band's spins are split.", "Coordinates of k are in the reciprocal axes of the conventional cell.", "The remaining notes are on the crystal's structure and ground state.", "Without spin–orbit coupling, the gap in r²SCAN+rVV10 of a halide of Tl or Pb is typically about 10% too narrow.", "With spin–orbit coupling a gap in r²SCAN+rVV10 is usually too narrow, so it needn't be nearer the real one than the gap without."], "values": {"r²SCAN_gap_without_the_coupling_eV": 4.01, "r²SCAN_gap_with_the_coupling_eV": 3.37, "valence_top_at": "zone-boundary point k = (0.5, 0, 0)", "conduction_bottom_at": "zone-boundary point k = (0.5, 0, 0)", "valence_spin_splitting_meV": 0, "valence_spin_splitting_coefficient_α_eV_Å": 0, "conduction_spin_splitting_meV": 0, "conduction_spin_splitting_coefficient_α_eV_Å": 0}, "structure": {"cell": {"a": 6.457, "b": 8.612, "c": 6.579, "beta": 90.08}, "sites": [["Na", "1a", 0, 0, 0], ["Pb", "2l", 0.5, 0.237, 0.5], ["La", "1b", 0, 0.5, 0], ["Cl", "2m", 0.2508, 0, 0.656], ["Cl", "2n", 0.2398, 0.5, 0.6465], ["Cl", "4o", 0.2412, 0.253, 0.1414]], "relaxed_in": "r²SCAN+rVV10", "starting_structure": "a calculated one from the Alexandria database"}, "ground_state": {"method": "r²SCAN+rVV10", "program": "dft", "energy_above_hull_meV_per_atom": 93, "magnetic_order": "none"}, "notes_on_the_results": {"notes": ["Without the coupling, neither edge is a threefold level that lies clear of the other bands, so no split-off energy is given."]}, "run_times": {"this_property": ["r²SCAN single point, 2 runs (12 atoms): 13 s (36 k-points) and 25 s (96 k-points) on 4 vCPUs (Intel Xeon).", "r²SCAN single point with band energies (12 atoms, 36 k-points, bands at 89 k-points): 7 s on 16 vCPUs (AMD EPYC).", "r²SCAN single point with band energies, 2 runs (12 atoms, 36 k-points): 18 s (bands at 20 k-points) and 20 s (bands at 26 k-points) on 4 vCPUs (Intel Xeon).", "r²SCAN+SOC single point with band energies (12 atoms, 36 k-points, with a search for the band edges over many further k-points): 26 s on 16 vCPUs (Intel Xeon).", "Together these used 14 vCPU-minutes."]}}